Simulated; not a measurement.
{"formula": "SrB2O4", "space_group": "Pbcn", "property": "elastic stiffness", "method": {"name": "r²SCAN, from the stresses under strains of about 1% with the atoms relaxed, at 0 K", "program": "dft", "known_error": "In our tests of r²SCAN on semiconductors and insulators without moments, the bulk modulus was typically 6% from the measured one (167 crystals), and the shear modulus 4%, mostly too high (57)."}, "notes": ["The constants are the independent ones, in Voigt's notation, with x along a and y in the plane of a and b.", "The first three moduli are a polycrystal's, as Hill's means of Reuss's and Voigt's bounds, and they give the sound speeds and the Debye temperature. The hydrostatic bulk modulus is a single crystal's, in the limit of zero pressure. The minimum conductivity is Cahill's estimate of what vibrations alone would carry in the same solid fully disordered, at high temperature, and isn't the crystal's.", "An elastically stable crystal can still have unstable vibrations.", "The remaining notes are on the crystal's structure and ground state.", "A real form can lie above another if it is made at high pressure or temperature. DFT can also misrank two forms, as r²SCAN puts rutile above anatase, and hcp Co above bcc.", "The gap in r²SCAN is typically 20 to 30% too narrow, by our tests."], "caution": "Some of these results are doubtful; see the notes after them.", "values": {"bulk_modulus_GPa": 76.0, "shear_modulus_GPa": 39.1, "young_modulus_GPa": 100, "poisson_ratio": 0.28, "elastically_stable": true, "elastic_constants_GPa": {"C11": 184, "C12": 65.6, "C13": 55.9, "C22": 262, "C23": 28.9, "C33": 67.1, "C44": 19.6, "C55": 21.3, "C66": 77.2}, "density_g_per_cm3": 3.34, "hydrostatic_bulk_modulus_GPa": 61.5, "bulk_modulus_bounds_GPa": [61.5, 90.4], "shear_modulus_bounds_GPa": [30.5, 47.8], "universal_anisotropy_index": 3.3, "bulk_over_shear_modulus": 1.94, "young_moduli_along_x_y_z_GPa": [131, 237, 49.8], "linear_compressibilities_along_x_y_z_per_TPa": [0.55, 2.19, 13.5], "longitudinal_sound_speed_km_per_s": 6.19, "transverse_sound_speed_km_per_s": 3.42, "mean_sound_speed_km_per_s": 3.81, "debye_temperature_K": 492, "minimum_lattice_thermal_conductivity_W_per_m_K": 1.4}, "structure": {"cell": {"a": 12.033, "b": 4.343, "c": 6.583}, "sites": [["Sr", "4c", 0, 0.2382, 0.25], ["B", "8d", 0.1943, 0.3305, 0.6262], ["O", "8d", 0.091, 0.2364, 0.5944], ["O", "8d", 0.2112, 0.3503, 0.1471]], "relaxed_in": "r²SCAN", "starting_structure": "a measured one from the Crystallography Open Database"}, "ground_state": {"method": "r²SCAN", "program": "dft", "energy_above_hull_meV_per_atom": 7, "magnetic_order": "none"}, "notes_on_the_results": {"notes": ["The crystal is so anisotropic that its polycrystal's moduli are only a rough guide.", "The remaining notes are on the crystal's structure and ground state.", "The crystal lies 7 meV per atom above another structure of this formula, one built by analogy with a form of SrB₂S₄, in space group P2_1/c."]}, "run_times": {"this_property": ["r²SCAN relaxation in a fixed cell for the elastic constants, 7 runs (28 atoms, 60 k-points): from 22 s (3 steps) to 60 s (6 steps) on 4 vCPUs, summing to 5.0 min."]}}